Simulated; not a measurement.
{"material": "ZrO2 with Gd on 6.25% of the cation sites, Ge on 3.12% of the cation sites and compensating vacancies on 1.56% of the O sites, stress-free", "wanted": "its permittivity, stiffness and piezoelectric constants", "series": ["Fluorite oxides with 2 Gd on cation sites, 1 Ge on cation sites and 1 anion vacancy, in a cell of 32 formula units, stress-free: the host changes", "ZrO2 with 2 X on cation sites, 1 Ge on cation sites and 1 anion vacancy, in a cell of 32 formula units, stress-free: the element X changes", "ZrO2 with 2 Gd on cation sites, 1 X on cation sites and 1 anion vacancy, in a cell of 32 formula units, stress-free: the element X changes", "ZrO2 with 2n Gd on cation sites, n Ge on cation sites and n anion vacancies, in a cell of 32 formula units, stress-free: the number n changes"], "method": "Plane-wave PAW DFT in our DFT code, at 0 K, in a neutral periodic cell of 32 formula units, Zr29Gd2GeO63, with a smooth cutoff centred at 570 eV (510 in HSE06). Structures were searched with the learned potential PET-MAD, and relaxed on the forces of r²SCAN+rVV10. The cations are in one fixed quasi-random arrangement. Vacancies and guest anions are on the lowest sites that a search of each stress-free phase found. The search for the tetragonal phase leans against forms in which Hf and Zr lose their eighth bond, so such a form can lie lower. The cell's edges are relaxed and its angles held, but for the monoclinic one. The 4f shell of Gd is held in the core. Values in r²SCAN, PBEsol, LDA and HSE06 are each relaxed again in that functional, on its own lattice. Gaps are between the last filled and the first empty level on four k-points that include Γ, after a search for lower electronic states. Optical permittivities and Born charges are by perturbation theory, on k-points that our DFT code refines. The ions' harmonic response, the stiffness and the Berry phases are by finite differences on the k-point (¼, ¼, ¼), and in HSE06 on those four points.", "definitions": "Permittivities are relative and at fixed strain, stiffnesses are at fixed field, and piezoelectric constants are the proper ones. All are those of one domain, with no part from moving walls, hopping defects or a change of phase. Axes 1, 2 and 3 are x, y and z, which lie along or near each cell's a, b and c. In the polar phase a is the long axis, and c points along the polarisation as counted from the fluorite structure. The tetragonal phase has a cell like the fluorite's, and its fourfold axis is that of its largest shift, which is usually a. d33f is along c, with the plane across it clamped. A mean is a third of the trace. The effective polar frequency is that at which one vibration with all the Born charges' strength would give the ions' part of the permittivity. The shifts are means along axis 3, for a field or a strain along it, and linearity is tested only there. Coordinations are Hoppe's effective ones.", "known_errors": ["Mean errors of r²SCAN+rVV10 against measurements at room temperature, with marks that were set beforehand: monoclinic and polar fluorites' static permittivity, 17% on 4 values (mark 25%); bulk yttria-stabilised zirconia's static permittivity, 21% on 4 values (mark 20%) and 44% on 1 change with doping, which misses; doped tetragonal and cubic films' static permittivity, 41% on 6 values (mark 25%), which misses; yttria-stabilised zirconia's optical permittivity, 9% on 1 value (mark 10%).", "For HfO2 and its alloys alone, the sizes were off by these amounts: static permittivity −31 to +145% (8 values).", "For ZrO2 and its alloys alone, the sizes were off by these amounts: static permittivity −11 to +27% (6 values); optical permittivity +9% (1 value).", "Laboratories differ by up to about half on these permittivities. Stiffnesses, piezoelectric constants, strained films and uncompensated vacancies weren't checked against measurements.", "Against denser k-meshes, in one or two doped cells, the semilocal permittivities, stiffnesses and e33 moved by 0.2% at most, and the shears' e by under 2%, but the one k-point splits tetragonal HfO2's two equal principal values by up to 6%.", "In 16 polar cells VASP, along our DFT code's patterns of shifts, differed on average by 2.9% in the ions' part of ε33, 3.7% in e33 and 0.6% in C33.", "In 3 doped hafnias, the standard deviation between two or three quasi-random arrangements was 0 to 2% in the monoclinic phase's mean static permittivity, 1 to 5% in the polar one's, 18 to 39% in the tetragonal one's and 7 to 43% in e33.", "In 5 doped zirconias, the standard deviation between two or three quasi-random arrangements was 0 to 1% in the monoclinic phase's mean static permittivity, 1 to 10% in the polar one's, 2 to 7% in the tetragonal one's and 3 to 32% in e33."], "doubts": ["Some of these results are doubtful; see the notes after them."], "phases": {"polar orthorhombic (Pca2₁)": {"mean_static_permittivity": {"r²SCAN+rVV10": 27.3, "r²SCAN": 28.0, "PBEsol": 28.8, "LDA": 28.0, "HSE06": 26.9}, "static_permittivity_11_22_33": {"r²SCAN+rVV10": [21.8, 28.0, 32.2], "r²SCAN": [22.1, 29.0, 32.8], "PBEsol": [23.1, 29.9, 33.5], "LDA": [22.1, 28.1, 33.6], "HSE06": [21.4, 27.6, 31.6]}, "mean_optical_permittivity": {"r²SCAN+rVV10": 4.95, "r²SCAN": 4.93, "PBEsol": 5.4, "LDA": 5.39, "HSE06": 4.59}, "e33_C_per_m2": {"r²SCAN+rVV10": -1.19, "r²SCAN": -0.91, "PBEsol": -1.16, "LDA": -1.7, "HSE06": -0.76}, "e31_C_per_m2": {"r²SCAN+rVV10": -0.87, "r²SCAN": -1.01, "PBEsol": -0.82, "LDA": -0.73, "HSE06": -1.04}, "e32_C_per_m2": {"r²SCAN+rVV10": -1.58, "r²SCAN": -1.51, "PBEsol": -1.5, "LDA": -1.54, "HSE06": -1.37}, "e15_C_per_m2": {"r²SCAN+rVV10": 0.1, "r²SCAN": 0.04, "PBEsol": 0.06, "LDA": 0.05, "HSE06": 0.01}, "e24_C_per_m2": {"r²SCAN+rVV10": 0.84, "r²SCAN": 0.84, "PBEsol": 0.83, "LDA": 0.7, "HSE06": 0.74}, "d33_pm_per_V": {"r²SCAN+rVV10": -1.8, "r²SCAN": -0.8, "PBEsol": -1.9, "LDA": -3.7, "HSE06": -0.4}, "d31_pm_per_V": {"r²SCAN+rVV10": -0.3, "r²SCAN": -1.2, "PBEsol": -0.3, "LDA": 0.0, "HSE06": -1.7}, "d32_pm_per_V": {"r²SCAN+rVV10": -3.6, "r²SCAN": -3.4, "PBEsol": -3.4, "LDA": -2.9, "HSE06": -2.9}, "d15_pm_per_V": {"r²SCAN+rVV10": 2.9, "r²SCAN": 2.0, "PBEsol": 2.6, "LDA": 1.4, "HSE06": 1.6}, "d24_pm_per_V": {"r²SCAN+rVV10": 13.9, "r²SCAN": 14.1, "PBEsol": 15.8, "LDA": 11.5, "HSE06": 12.1}, "d33f_pm_per_V": {"r²SCAN+rVV10": -3.08, "r²SCAN": -2.3, "PBEsol": -3.17, "LDA": -4.75, "HSE06": -1.84}, "C11_C22_C33_GPa": {"r²SCAN+rVV10": [324, 377, 377], "r²SCAN": [306, 373, 377], "PBEsol": [308, 364, 362], "LDA": [342, 388, 378], "HSE06": [302, 384, 388]}, "C23_C13_C12_GPa": {"r²SCAN+rVV10": [129, 110, 135], "r²SCAN": [128, 104, 126], "PBEsol": [125, 106, 131], "LDA": [134, 120, 149], "HSE06": [129, 100, 123]}, "C44_C55_C66_GPa": {"r²SCAN+rVV10": [69, 63, 102], "r²SCAN": [68, 59, 97], "PBEsol": [62, 58, 97], "LDA": [66, 62, 106], "HSE06": [70, 59, 96]}, "Hill_bulk_and_shear_moduli_GPa": {"r²SCAN+rVV10": [200, 89], "r²SCAN": [194, 86], "PBEsol": [191, 82], "LDA": [208, 88], "HSE06": [194, 88]}, "gap_eV": {"r²SCAN+rVV10": 4.1, "r²SCAN": 4.1, "PBEsol": 3.62, "LDA": 3.66, "HSE06": 5.24}, "lattice_constants_A": {"r²SCAN+rVV10": [5.273, 5.086, 5.113], "r²SCAN": [5.291, 5.097, 5.126], "PBEsol": [5.258, 5.075, 5.1], "LDA": [5.207, 5.04, 5.061], "HSE06": [5.275, 5.082, 5.111]}, "what_explains_them_in_r²SCAN+rVV10": {"volume_per_cation_site_A3": 34.28, "density_g_per_cm3": 6.117, "by_element": {"Gd": {"coordination": 6.8, "bond_A": 2.299, "bader_charge_e": 2.21, "mean_born_charge_e": 4.08, "shift_against_O_pm_per_MV_per_cm": 1.33, "shift_against_O_pm_per_percent_of_strain": -1.35}, "Zr": {"coordination": 6.5, "bond_A": 2.141, "bader_charge_e": 2.69, "mean_born_charge_e": 5.35, "shift_against_O_pm_per_MV_per_cm": 1.21, "shift_against_O_pm_per_percent_of_strain": -0.9}, "Ge": {"coordination": 4.0, "bond_A": 1.805, "bader_charge_e": 2.48, "mean_born_charge_e": 3.97, "shift_against_O_pm_per_MV_per_cm": 0.48, "shift_against_O_pm_per_percent_of_strain": -1.77}, "O": {"coordination": 3.2, "bond_A": 2.126, "bader_charge_e": -1.35, "mean_born_charge_e": -2.65}}, "largest_shear_stress_that_the_held_shape_leaves_GPa": 0.4, "anions'_mean_polar_shift_A": 0.243, "vacancies'_and_guest_anions'_sites": [{"what": "anion vacancy", "bonded_sites": ["Ge", "Zr", "Zr"], "nearest_dopant_A": 2.1}], "effective_polar_frequency_per_cm": 282, "ions'_part_of_the_permittivity_33": {"linear": 27.2, "between fields of ±1 MV/cm": 27.4}, "with_the_ions_clamped": {"e33_C_per_m2": 0.59, "C33_GPa": 425}, "ions'_part_of_e33_C_per_m2": {"linear": -1.78, "between strains of ±0.5%": -1.79}}}, "tetragonal (P4₂/nmc)": {"mean_static_permittivity": {"r²SCAN+rVV10": 34.6, "r²SCAN": 37.4, "PBEsol": 37.0, "LDA": 32.9, "HSE06": 36.0}, "static_permittivity's_principal_values": {"r²SCAN+rVV10": [21.7, 38.9, 43.1], "r²SCAN": [21.4, 43.5, 47.3], "PBEsol": [23.5, 41.3, 46.1], "LDA": [23.8, 35.2, 39.5], "HSE06": [21.5, 42.1, 44.4]}, "mean_optical_permittivity": {"r²SCAN+rVV10": 5.01, "r²SCAN": 4.98, "PBEsol": 5.47, "LDA": 5.47, "HSE06": 4.65}, "Hill_bulk_and_shear_moduli_GPa": {"r²SCAN+rVV10": [202, 71]}, "gap_eV": {"r²SCAN+rVV10": 4.56, "r²SCAN": 4.57, "PBEsol": 4.06, "LDA": 4.07, "HSE06": 5.72}, "lattice_constants_A": {"r²SCAN+rVV10": [5.106, 5.175, 5.106], "r²SCAN": [5.116, 5.2, 5.116], "PBEsol": [5.094, 5.154, 5.094], "LDA": [5.057, 5.096, 5.057], "HSE06": [5.1, 5.177, 5.1]}, "share_of_Hf_and_Zr_with_eight_bonds_of_those_that_vacancies_allow": {"r²SCAN+rVV10": 0.99, "r²SCAN": 0.99, "PBEsol": 0.99, "LDA": 0.99, "HSE06": 0.99}, "what_explains_them_in_r²SCAN+rVV10": {"volume_per_cation_site_A3": 33.73, "density_g_per_cm3": 6.215, "by_element": {"Gd": {"coordination": 7.9, "bond_A": 2.348, "bader_charge_e": 2.23, "mean_born_charge_e": 4.07, "shift_against_O_pm_per_MV_per_cm": 1.05}, "Zr": {"coordination": 6.7, "bond_A": 2.153, "bader_charge_e": 2.69, "mean_born_charge_e": 5.4, "shift_against_O_pm_per_MV_per_cm": 1.47}, "Ge": {"coordination": 4.0, "bond_A": 1.786, "bader_charge_e": 2.49, "mean_born_charge_e": 3.82, "shift_against_O_pm_per_MV_per_cm": 0.44}, "O": {"coordination": 3.3, "bond_A": 2.14, "bader_charge_e": -1.35, "mean_born_charge_e": -2.68}}, "largest_shear_stress_that_the_held_shape_leaves_GPa": 0.6, "anions'_mean_tetragonal_shift_along_a_b_c_A": [0.09, 0.22, 0.09], "vacancies'_and_guest_anions'_sites": [{"what": "anion vacancy", "bonded_sites": ["Zr", "Zr", "Zr", "Zr"], "nearest_dopant_A": 4.0}], "effective_polar_frequency_per_cm": 247, "ions'_part_of_the_permittivity_33": {"linear": 35.9, "between fields of ±1 MV/cm": 36.0}}}, "monoclinic (P2₁/c)": {"mean_static_permittivity": {"r²SCAN+rVV10": 19.5, "r²SCAN": 20.0, "PBEsol": 20.4, "LDA": 19.2, "HSE06": 19.4}, "static_permittivity's_principal_values": {"r²SCAN+rVV10": [16.3, 20.4, 22.0], "r²SCAN": [16.9, 20.8, 22.4], "PBEsol": [17.1, 21.1, 22.9], "LDA": [16.0, 19.9, 21.6], "HSE06": [16.6, 19.9, 21.5]}, "mean_optical_permittivity": {"r²SCAN+rVV10": 4.78, "r²SCAN": 4.74, "PBEsol": 5.18, "LDA": 5.18, "HSE06": 4.41}, "Hill_bulk_and_shear_moduli_GPa": {"r²SCAN+rVV10": [167, 84]}, "gap_eV": {"r²SCAN+rVV10": 4.14, "r²SCAN": 4.14, "PBEsol": 3.52, "LDA": 3.54, "HSE06": 5.3}, "lattice_constants_A": {"r²SCAN+rVV10": [5.318, 5.165, 5.236], "r²SCAN": [5.354, 5.188, 5.233], "PBEsol": [5.317, 5.162, 5.22], "LDA": [5.261, 5.118, 5.188], "HSE06": [5.345, 5.183, 5.21]}, "what_explains_them_in_r²SCAN+rVV10": {"angles_deg": [90.0, 90.0, 99.3], "volume_per_cation_site_A3": 35.49, "density_g_per_cm3": 5.908, "by_element": {"Gd": {"coordination": 6.6, "bond_A": 2.289, "bader_charge_e": 2.2, "mean_born_charge_e": 4.0, "shift_against_O_pm_per_MV_per_cm": 0.53}, "Zr": {"coordination": 6.6, "bond_A": 2.139, "bader_charge_e": 2.68, "mean_born_charge_e": 5.27, "shift_against_O_pm_per_MV_per_cm": 0.6}, "Ge": {"coordination": 4.6, "bond_A": 1.855, "bader_charge_e": 2.46, "mean_born_charge_e": 4.0, "shift_against_O_pm_per_MV_per_cm": 0.41}, "O": {"coordination": 3.3, "bond_A": 2.13, "bader_charge_e": -1.34, "mean_born_charge_e": -2.61}}, "largest_shear_stress_that_the_held_shape_leaves_GPa": 1.9, "vacancies'_and_guest_anions'_sites": [{"what": "anion vacancy", "bonded_sites": ["Ge", "Zr", "Zr"], "nearest_dopant_A": 2.1}], "effective_polar_frequency_per_cm": 341, "ions'_part_of_the_permittivity_33": {"linear": 15.5, "between fields of ±1 MV/cm": 15.5}}}}, "changes": {"from": "ZrO2, stress-free", "the polar phase's mean static permittivity": {"r²SCAN+rVV10": 2.3, "r²SCAN": 2.2, "PBEsol": 2.4, "LDA": 3.5, "HSE06": 2.1, "methods_agree_on_the_sign": "yes"}, "the polar phase's e33, in C/m²": {"r²SCAN+rVV10": 0.47, "r²SCAN": 0.57, "PBEsol": 0.4, "LDA": 0.08, "HSE06": 0.65, "methods_agree_on_the_sign": "yes"}, "the polar phase's d33 with its plane clamped, in pm/V": {"r²SCAN+rVV10": 1.35, "r²SCAN": 1.6, "PBEsol": 1.12, "LDA": 0.01, "HSE06": 1.72, "methods_agree_on_the_sign": "too close to tell"}, "the tetragonal phase's mean static permittivity": {"r²SCAN+rVV10": -14.1, "r²SCAN": -19.4, "PBEsol": -14.5, "LDA": -7.3, "HSE06": -16.3, "methods_agree_on_the_sign": "yes"}, "the monoclinic phase's mean static permittivity": {"r²SCAN+rVV10": -0.3, "r²SCAN": -0.1, "PBEsol": -0.2, "LDA": -0.3, "HSE06": 0.2, "methods_agree_on_the_sign": "too close to tell"}}, "r²SCAN+rVV10_structure_of_the_polar_phase": {"cell_A": [[10.545, 0.0, 0.0], [0.0, 10.172, 0.0], [0.0, 0.0, 10.226]], "fractional_positions": {"Gd": "0.9902 0.9914 0.9973; 0.4896 0.4951 0.5024", "Zr": "0.9844 0.9959 0.4944; 0.0175 0.7640 0.7345; 0.0123 0.7584 0.2541; 0.9939 0.4904 0.0057; 0.9863 0.4884 0.5003; 0.0127 0.2565 0.7407; 0.0174 0.2583 0.2503; 0.7652 0.9909 0.7503; 0.7644 0.9927 0.2474; 0.7363 0.7549 0.0049; 0.7359 0.7634 0.5038; 0.7637 0.4915 0.2485; 0.7299 0.2592 0.9960; 0.7389 0.2579 0.4993; 0.4853 0.9888 0.0030; 0.4873 0.9966 0.5008; 0.5141 0.7568 0.7520; 0.5155 0.7590 0.2522; 0.4829 0.4911 0.0020; 0.5096 0.2555 0.7528; 0.5171 0.2571 0.2515; 0.2675 0.9888 0.7514; 0.2653 0.9918 0.2511; 0.2327 0.7549 0.0027; 0.2370 0.7570 0.4965; 0.2599 0.4889 0.7540; 0.2663 0.4914 0.2516; 0.2334 0.2539 0.0024; 0.2386 0.2583 0.5015", "Ge": "0.7490 0.5012 0.7443", "O": "0.8657 0.8360 0.8630; 0.8850 0.8629 0.6181; 0.8646 0.8600 0.3737; 0.8773 0.8483 0.1274; 0.8384 0.5996 0.6280; 0.9239 0.5976 0.3371; 0.8247 0.5913 0.0730; 0.8531 0.4119 0.8544; 0.8914 0.3459 0.6084; 0.8661 0.3594 0.3665; 0.8880 0.3540 0.1134; 0.9216 0.1018 0.8154; 0.8165 0.0903 0.5691; 0.9318 0.0938 0.3216; 0.8100 0.0963 0.0753; 0.6176 0.8836 0.8758; 0.6360 0.9027 0.6249; 0.6171 0.8885 0.3787; 0.6324 0.8924 0.1259; 0.6786 0.6335 0.8332; 0.5837 0.6680 0.5873; 0.6785 0.6501 0.3370; 0.5720 0.6540 0.0803; 0.5973 0.3793 0.8827; 0.6510 0.3989 0.6423; 0.6233 0.3855 0.3719; 0.6364 0.3919 0.1248; 0.6796 0.1550 0.8227; 0.5664 0.1700 0.5704; 0.6806 0.1521 0.3264; 0.5675 0.1578 0.0730; 0.3650 0.8541 0.8770; 0.3899 0.8589 0.6259; 0.3659 0.8592 0.3759; 0.3862 0.8526 0.1250; 0.4195 0.5977 0.8292; 0.3123 0.6029 0.5906; 0.4243 0.5978 0.3149; 0.3134 0.5884 0.0699; 0.3552 0.3586 0.8766; 0.3768 0.3521 0.6322; 0.3637 0.3523 0.3714; 0.3854 0.3555 0.1249; 0.4319 0.0888 0.8254; 0.3201 0.0903 0.5735; 0.4341 0.0895 0.3215; 0.3196 0.0872 0.0729; 0.1251 0.8764 0.8639; 0.1346 0.8906 0.6221; 0.1142 0.8936 0.3735; 0.1419 0.8831 0.1284; 0.1284 0.6241 0.8369; 0.0677 0.6597 0.5672; 0.1786 0.6554 0.3262; 0.0656 0.6561 0.0823; 0.1034 0.3751 0.8785; 0.1337 0.3949 0.6253; 0.1161 0.3925 0.3766; 0.1346 0.3987 0.1252; 0.1774 0.1465 0.8284; 0.0735 0.1552 0.5737; 0.1828 0.1559 0.3274; 0.0769 0.1639 0.0860"}}, "notes_on_the_results": {"doubts": ["The methods disagree widely on the polar phase's e33, in C/m²: from -1.7 to -0.76."]}, "run_times": ["one phase's search with PET-MAD, and its r²SCAN+rVV10 relaxations in our DFT code, 6 runs (95 atoms): 584 to 1,591 s each on 8 vCPUs (AMD EPYC).", "r²SCAN+rVV10 relaxations and responses to fields and strains, for 3 phases, in our DFT code (95 atoms): 4,890 s on 16 vCPUs (Intel Xeon Platinum 8488C).", "the phases relaxed again in r²SCAN, in our DFT code, with steps from PET-MAD (95 atoms): 127 s on 8 vCPUs (AMD EPYC).", "r²SCAN relaxations and responses to fields and strains, for 3 phases, in our DFT code (95 atoms): 1,535 s on 16 vCPUs (AMD EPYC).", "the phases relaxed again in PBEsol, in our DFT code, with steps from PET-MAD (95 atoms): 101 s on 8 vCPUs (AMD EPYC).", "PBEsol relaxations and responses to fields and strains, for 3 phases, in our DFT code (95 atoms): 868 s on 16 vCPUs (AMD EPYC).", "the phases relaxed again in LDA, in our DFT code, with steps from PET-MAD (95 atoms): 123 s on 8 vCPUs (AMD EPYC).", "LDA relaxations and responses to fields and strains, for 3 phases, in our DFT code (95 atoms): 984 s on 16 vCPUs (AMD EPYC).", "HSE06 relaxations and responses to fields and strains, for 3 phases, in our DFT code (95 atoms): 398 s on one H100."]}